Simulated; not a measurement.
{"formula": "Ba3Zn4Ge4", "space_group": "Immm", "property": "surface energy and work function", "of": {"face": "(1 1 4)", "termination": "Ge, with Ge at 0.24 Å and BaZn at 0.51 Å beneath it as cut"}, "method": {"name": "r²SCAN on a slab", "program": "dft", "known_error": "In our r²SCAN tests, work functions were 0.2 eV too low on average and up to 0.7 (37 faces of 16 crystals), and five elements' mean surface energies within 21% of measurement; compounds' are untested."}, "notes": ["The surface stress is rough: in our test on one face of a metal, it went from 0.8 to 1.9 N/m with the mesh and the thickness.", "The slab is bare and stoichiometric. A learned potential (PET-OMat) chose its cut and starting positions, from which r²SCAN relaxed it. A reconstruction may have been missed, and no other thickness was tried."], "values": {"surface_energy_J_per_m2": 0.69, "work_function_eV": 3.2, "tensile_surface_stress_averaged_over_directions_N_per_m": 0.4, "outer_atoms_move_out_from_slab_middle_A": {"Ge": -0.19}}, "structure": {"cell": {"a": 4.434, "b": 4.795, "c": 25.576}, "sites": [["Ba", "2a", 0, 0, 0], ["Ba", "4j", 0.5, 0, 0.1523], ["Zn", "4i", 0, 0, 0.2521], ["Zn", "4j", 0.5, 0, 0.4032], ["Ge", "4i", 0, 0, 0.4492], ["Ge", "4j", 0.5, 0, 0.3035]], "relaxed_in": "r²SCAN", "starting_structure": "a calculated one from the Open Quantum Materials Database", "slab": {"atoms": 44, "thickness_A": 11.6, "surface_cell": {"a": 6.53, "b": 14.61, "gamma": 79.1}}}, "ground_state": {"method": "r²SCAN", "program": "dft", "energy_above_hull_meV_per_atom": 9, "magnetic_order": "none"}, "notes_on_the_results": {"notes": ["The cut breaks 10.7 Ba–Ge (3.46 to 3.53 Å), 10.7 Ba–Zn (3.38 to 3.56 Å) and 6.4 Zn–Ge (2.51 to 2.79 Å) bonds per nm², for the two new faces together."]}, "run_times": {"this_property": ["The learned potential PET-OMat, first guess at the structure, which DFT may not use (11 atoms): 9 s on 4 vCPUs (AMD EPYC).", "The learned potential PET-OMat, screening and relaxations of candidate slabs, 3 runs (at most 112 atoms): from 30 s (1 face) to 4.0 min (14 faces) on 16 vCPUs (AMD EPYC), summing to 5.1 min.", "r²SCAN relaxation in a fixed cell, 3 runs (cell with vacuum): from 52 s (55 atoms, 16 k-points, 5 steps) to 3.0 min (44 atoms, 18 k-points, 6 steps) on 16 vCPUs, summing to 5.6 min.", "r²SCAN single point, 6 runs: from 30 s (11 atoms, 1,080 k-points) to 2.1 min (44 atoms, 36 k-points, cell with vacuum) on 16 vCPUs, summing to 7.6 min.", "Together these used 4.9 vCPU-hours.", "These runs were for 3 cuts of its faces together."]}}